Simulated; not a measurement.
{"material": "amorphous SiO₂/largely crystalline HfO₂ with an oxide layer of 75% Li and 25% Ta", "family": "dipole layers between amorphous silica and largely crystalline hafnia", "design": {"dopant": "Ta", "codopant": "Li", "share": 75}, "added_cations_1e14_per_cm2": {"Li": 5.44, "Ta": 1.81}, "method": "Learned potentials made this structure. NEP89 quenched the two films, and PET-MAD relaxed them, and then, with every mass set to 25 u, melted the middle of the stack at 5000 K, held it at 3200 K for 4.5 ps, cooled it to 1400 K in 9 ps and then to 100 K, and relaxed it. r²SCAN at 500 eV (PAW, Γ point, dipole correction) then relaxed it for up to 12 steps, towards 0.12 eV/Å. Atoms tagged 0 stayed where the potentials put them, and those tagged 2 moved as one body. The undoped stacks' and crystalline oxides' values were calculated beforehand in the DFT code, with the same PAW files. A threshold shift is the vacuum step of a blank, which is the same stack with a layer of HfO₂, less this stack's.", "check_against_measurements": "This method missed its check: for six elements, differences between mean shifts were 0.32 V off, where 0.25 was allowed and predicting no change gives 0.44. That supports a large change's direction, and not its size. The other quantities are unchecked. No measured shift was compared for Li.", "limits": "There is no silicon channel, gate metal or fixed charge, and the layer was put at the interface by hand. The potentials have no explicit long-range electrostatics. PET-MAD's energies favour large dipoles more than r²SCAN's do, so it probably exaggerates differences between layers. The slab's free faces can set its gap. The melt's height is fixed by an assumed volume for each oxide, which the added thickness mostly repeats.", "note": "This is one small glass. Its step scatters from glass to glass by 0.6 to 1.2 V, depending on the layer, so only the mean of many is a prediction. A state's shares are as the DFT code divides it among the atoms, and another division would give other shares.", "zero_of_the_shifts": "The blank only adds HfO₂ to HfO₂, which should shift nothing, yet its vacuum step lies 0.26 ± 0.05 V from that of the stack with no layer, for an unknown cause. So the zero of these shifts is unsure by about that much, and those from the blank were mostly more negative than the measured ones.", "threshold_shift_of_all_cells_V": {"mean": -0.899, "standard_error": 0.077, "cells": 127, "mean_from_the_stack_with_no_layer": -0.644}, "r2SCAN": {"vacuum_step_hafnia_less_silica_eV": 0.296, "slab_gap_eV": 3.989, "highest_filled_state_shares": {"O": 0.95, "Si": 0.0, "Hf": 0.05, "Li": 0.0, "Ta": 0.0}, "lowest_empty_state_shares": {"O": 0.68, "Si": 0.26, "Hf": 0.01, "Li": 0.05, "Ta": 0.0}, "threshold_shift_V": -1.526, "largest_force_left_eV_per_angstrom": 0.113, "dopants": {"Li": {"effective_coordination_number": 3.37, "oxygen_bond_angstrom": 1.94, "share_of_its_oxygens_on_Si": 0.5, "share_of_its_oxygens_on_Hf": 0.61}, "Ta": {"effective_coordination_number": 4.69, "oxygen_bond_angstrom": 1.913, "share_of_its_oxygens_on_Si": 0.1, "share_of_its_oxygens_on_Hf": 0.9}}, "Si_O_Si_bridges": 45, "oxygens_on_one_Si": 6, "O_O_bonds": 0}, "structure_from_the_learned_potentials": {"cell_angstrom": [10.5, 10.5, 28.0], "elements": "O Si O O Si Si O O O O O Si O Si O Si O O Si O O O O Si Si O Si O Si O Si O O O Si Si O O Si O O O Si O Si O Si Si Si O O O Si Si O O O Si O O O O O O O Si O O O O O O O O O Hf Hf O O O O O O O O Hf O O O O O O O Hf O O O O O O Hf Hf O O O O Hf O Hf Hf O O O Hf Hf O O O O Hf O O O Hf O Hf O O O Hf Hf Hf O Hf O Hf O Hf Hf Hf Hf O O Hf Li Li O Li Li Ta O Ta Li O O O O O Li O", "tags": "1000001100100110001011011011110010101011100100010011000011100010000010102122111222221221122212122111122111111221111212211121222222222211112211111111111111111111", "positions_angstrom": [[8.556, 9.088, 9.604], [5.124, 1.172, 6.271], [5.323, 3.706, 8.609], [8.865, 1.651, 5.974], [7.66, 2.62, 6.493], [10.136, 1.412, 6.944], [8.618, 1.081, 9.747], [3.581, 0.519, 10.526], [8.237, 4.099, 6.24], [4.528, 6.225, 8.615], [10.476, 8.742, 12.088], [8.641, 9.618, 8.101], [7.549, 8.554, 5.249], [3.176, 1.008, 12.059], [2.715, 2.588, 11.854], [0.167, 6.698, 8.635], [8.772, 8.165, 7.399], [3.753, 8.69, 9.076], [2.882, 9.988, 9.454], [9.89, 0.076, 7.822], [2.578, 5.221, 12.4], [8.191, 1.797, 12.17], [0.75, 8.021, 7.839], [9.758, 7.314, 11.713], [1.494, 9.145, 11.762], [2.434, 0.303, 8.134], [7.404, 8.606, 10.615], [8.132, 7.555, 11.601], [3.525, 4.045, 11.691], [3.29, 4.251, 10.022], [5.025, 7.752, 8.659], [9.002, 6.321, 5.43], [6.2, 1.791, 10.33], [10.246, 2.674, 7.972], [9.435, 2.866, 11.819], [6.013, 2.256, 8.806], [1.968, 0.012, 12.526], [3.163, 4.462, 7.211], [9.505, 2.455, 9.481], [4.975, 3.919, 12.28], [7.0, 10.014, 11.345], [3.552, 1.296, 5.89], [1.809, 5.321, 6.909], [4.335, 0.968, 13.169], [9.44, 5.14, 6.459], [1.423, 5.681, 8.462], [2.34, 0.419, 6.525], [2.903, 6.74, 13.073], [8.935, 7.883, 5.79], [7.305, 10.165, 7.376], [2.537, 7.912, 11.996], [9.975, 3.45, 13.144], [4.047, 4.688, 8.603], [1.264, 8.144, 6.29], [5.156, 1.198, 7.909], [0.493, 4.634, 6.189], [6.159, 7.947, 9.816], [7.498, 1.0, 10.94], [0.135, 2.238, 10.706], [9.471, 5.82, 7.936], [0.996, 1.225, 6.119], [10.416, 8.448, 5.386], [10.075, 6.361, 12.976], [2.024, 6.709, 6.043], [6.22, 2.295, 5.781], [6.49, 9.203, 6.328], [7.465, 2.416, 8.097], [5.609, 8.139, 7.183], [10.33, 6.878, 10.218], [2.268, 9.375, 6.002], [1.54, 9.478, 10.175], [5.518, 10.246, 5.593], [4.464, 5.093, 22.701], [2.772, 3.412, 17.42], [6.948, 10.341, 20.933], [8.423, 3.342, 22.32], [9.615, 6.892, 18.472], [8.326, 5.2, 18.505], [3.045, 5.919, 17.802], [1.698, 3.338, 20.934], [4.466, 8.59, 22.698], [6.945, 3.343, 20.938], [9.67, 3.35, 20.733], [4.466, 1.592, 22.698], [3.148, 1.325, 18.739], [5.833, 5.093, 21.228], [4.423, 10.344, 20.741], [5.691, 1.646, 19.004], [8.33, 1.595, 18.638], [1.698, 6.838, 20.937], [2.023, 1.586, 22.748], [9.718, 1.594, 22.686], [5.364, 0.12, 16.927], [0.584, 5.089, 21.22], [4.315, 9.072, 14.948], [7.278, 8.593, 22.749], [2.023, 5.086, 22.75], [0.345, 1.636, 19.138], [8.652, 6.75, 16.351], [9.867, 8.76, 15.067], [1.654, 1.583, 17.432], [0.588, 8.588, 21.217], [4.419, 6.844, 20.742], [5.446, 5.07, 19.044], [1.986, 7.029, 14.357], [0.251, 3.082, 17.059], [6.884, 1.66, 17.065], [5.639, 3.407, 17.066], [0.09, 6.83, 14.991], [0.588, 1.588, 21.217], [7.278, 1.591, 22.748], [8.8, 3.632, 10.41], [6.979, 8.525, 14.825], [9.605, 10.378, 18.564], [4.383, 3.244, 18.614], [2.023, 8.59, 22.748], [5.659, 8.65, 19.191], [6.947, 6.841, 20.938], [1.7, 10.339, 20.932], [1.444, 4.943, 17.203], [5.682, 6.902, 17.048], [8.131, 3.36, 16.701], [9.716, 5.094, 22.694], [9.378, 3.326, 18.534], [9.718, 8.59, 22.689], [8.424, 6.84, 22.321], [4.418, 3.347, 20.743], [9.671, 6.843, 20.732], [7.276, 5.091, 22.751], [3.169, 3.338, 22.327], [8.424, 10.34, 22.318], [5.835, 1.591, 21.226], [9.674, 10.342, 20.732], [3.17, 10.338, 22.324], [0.24, 8.575, 19.175], [6.876, 5.055, 16.964], [3.268, 8.691, 18.219], [4.422, 7.009, 18.629], [3.17, 6.838, 22.327], [5.836, 8.592, 21.226], [4.429, 10.213, 18.667], [6.412, 5.525, 15.039], [0.366, 5.034, 18.959], [5.441, 7.352, 15.103], [1.485, 8.639, 17.704], [5.728, 2.395, 13.325], [0.566, 10.398, 17.237], [1.848, 2.763, 10.137], [5.758, 5.198, 13.297], [8.345, 8.754, 16.07], [0.596, 4.927, 15.318], [4.514, 0.414, 15.136], [9.775, 3.485, 15.244], [0.61, 6.928, 17.054], [6.08, 1.553, 15.057], [4.476, 6.676, 13.43], [8.51, 8.601, 18.076], [8.239, 0.107, 16.604], [0.749, 4.722, 13.286], [2.936, 1.07, 15.832]]}, "structure_after_r2SCAN": {"cell_angstrom": [10.5, 10.5, 28.0], "elements": "O Si O O Si Si O O O O O Si O Si O Si O O Si O O O O Si Si O Si O Si O Si O O O Si Si O O Si O O O Si O Si O Si Si Si O O O Si Si O O O Si O O O O O O O Si O O O O O O O O O Hf Hf O O O O O O O O Hf O O O O O O O Hf O O O O O O Hf Hf O O O O Hf O Hf Hf O O O Hf Hf O O O O Hf O O O Hf O Hf O O O Hf Hf Hf O Hf O Hf O Hf Hf Hf Hf O O Hf Li Li O Li Li Ta O Ta Li O O O O O Li O", "tags": "1000001100100110001011011011110010101011100100010011000011100010000010102122111222221221122212122111122111111221111212211121222222222211112211111111111111111111", "positions_angstrom": [[8.545, 9.092, 9.597], [5.124, 1.172, 6.271], [5.323, 3.706, 8.609], [8.865, 1.651, 5.974], [7.66, 2.62, 6.493], [10.136, 1.412, 6.944], [8.613, 1.074, 9.727], [3.585, 0.568, 10.452], [8.237, 4.099, 6.24], [4.528, 6.225, 8.615], [10.463, 8.81, 12.016], [8.641, 9.618, 8.101], [7.549, 8.554, 5.249], [3.206, 1.054, 11.987], [2.709, 2.631, 11.826], [0.167, 6.698, 8.635], [8.772, 8.165, 7.399], [3.753, 8.69, 9.076], [2.883, 9.992, 9.442], [9.89, 0.076, 7.822], [2.606, 5.286, 12.33], [8.217, 1.819, 12.146], [0.75, 8.021, 7.839], [9.757, 7.374, 11.664], [1.491, 9.2, 11.705], [2.434, 0.303, 8.134], [7.391, 8.621, 10.611], [8.125, 7.568, 11.582], [3.52, 4.086, 11.644], [3.25, 4.25, 9.976], [5.025, 7.752, 8.659], [9.002, 6.321, 5.43], [6.214, 1.799, 10.325], [10.246, 2.674, 7.972], [9.46, 2.882, 11.794], [6.013, 2.256, 8.806], [2.01, 0.051, 12.469], [3.163, 4.462, 7.211], [9.512, 2.44, 9.475], [5.001, 3.982, 12.141], [6.998, 10.028, 11.338], [3.552, 1.296, 5.89], [1.809, 5.321, 6.909], [4.464, 1.039, 12.961], [9.44, 5.14, 6.459], [1.423, 5.681, 8.462], [2.34, 0.419, 6.525], [2.97, 6.832, 12.934], [8.935, 7.883, 5.79], [7.305, 10.165, 7.376], [2.533, 7.954, 11.825], [10.026, 3.512, 13.079], [4.047, 4.688, 8.603], [1.264, 8.144, 6.29], [5.156, 1.198, 7.909], [0.493, 4.634, 6.189], [6.152, 7.957, 9.811], [7.51, 1.007, 10.939], [0.14, 2.209, 10.689], [9.471, 5.82, 7.936], [0.996, 1.225, 6.119], [10.416, 8.448, 5.386], [10.127, 6.402, 12.869], [2.024, 6.709, 6.043], [6.22, 2.295, 5.781], [6.49, 9.203, 6.328], [7.465, 2.416, 8.097], [5.609, 8.139, 7.183], [10.314, 6.91, 10.185], [2.268, 9.375, 6.002], [1.506, 9.548, 10.122], [5.518, 10.246, 5.593], [4.622, 5.32, 22.39], [2.925, 3.622, 17.122], [7.106, 10.569, 20.623], [8.581, 3.569, 22.009], [9.767, 7.122, 18.208], [8.49, 5.424, 18.214], [3.235, 6.134, 17.453], [1.856, 3.566, 20.624], [4.624, 8.818, 22.387], [7.103, 3.57, 20.627], [9.828, 3.578, 20.422], [4.624, 1.819, 22.387], [3.311, 1.55, 18.444], [5.991, 5.32, 20.917], [4.581, 10.571, 20.43], [5.85, 1.87, 18.688], [8.49, 1.804, 18.342], [1.856, 7.066, 20.626], [2.182, 1.814, 22.437], [9.876, 1.821, 22.376], [5.58, 0.259, 16.667], [0.742, 5.316, 20.909], [4.441, 9.197, 14.696], [7.436, 8.82, 22.438], [2.181, 5.314, 22.439], [0.508, 1.848, 18.836], [8.802, 6.969, 16.061], [10.006, 8.967, 14.806], [1.808, 1.799, 17.152], [0.746, 8.815, 20.906], [4.577, 7.071, 20.431], [5.627, 5.293, 18.71], [2.097, 7.186, 14.218], [0.402, 3.281, 16.788], [7.042, 1.872, 16.784], [5.779, 3.612, 16.75], [0.162, 7.006, 14.832], [0.746, 1.815, 20.906], [7.436, 1.818, 22.437], [8.827, 3.637, 10.376], [7.12, 8.718, 14.503], [9.771, 10.593, 18.255], [4.541, 3.455, 18.306], [2.182, 8.817, 22.437], [5.81, 8.871, 18.881], [7.105, 7.069, 20.627], [1.858, 10.567, 20.621], [1.61, 5.151, 16.939], [5.855, 7.14, 16.743], [8.277, 3.576, 16.432], [9.874, 5.321, 22.383], [9.532, 3.539, 18.256], [9.876, 8.818, 22.378], [8.582, 7.067, 22.01], [4.576, 3.574, 20.432], [9.829, 7.07, 20.422], [7.434, 5.319, 22.44], [3.327, 3.565, 22.016], [8.582, 10.568, 22.007], [5.993, 1.818, 20.916], [9.832, 10.57, 20.422], [3.328, 10.565, 22.013], [0.394, 8.807, 18.862], [7.013, 5.262, 16.708], [3.424, 8.908, 17.897], [4.58, 7.233, 18.32], [3.328, 7.065, 22.016], [5.994, 8.82, 20.915], [4.57, 10.42, 18.378], [6.568, 5.699, 14.76], [0.531, 5.247, 18.681], [5.607, 7.515, 14.806], [1.635, 8.865, 17.381], [5.809, 2.514, 13.123], [0.731, 10.617, 16.93], [1.846, 2.747, 10.114], [5.823, 5.301, 13.089], [8.467, 8.985, 15.774], [0.693, 5.106, 15.099], [4.685, 0.531, 14.924], [9.869, 3.634, 15.095], [0.77, 7.134, 16.815], [6.221, 1.716, 14.792], [4.56, 6.789, 13.182], [8.655, 8.821, 17.78], [8.41, 0.331, 16.294], [0.781, 4.818, 13.189], [3.12, 1.226, 15.584]]}, "run_times": ["melt and quench of 2 cells with the learned potential PET-MAD, 64 runs (160 atoms): 2,686 to 5,239 s each on 4 vCPUs (AMD EPYC, Intel Xeon).", "r²SCAN relaxation, 127 runs (160 atoms): 99 to 911 s each on 16 vCPUs (AMD EPYC, Intel Xeon).", "HSE06 single point, 3 runs (160 atoms): 622 to 738 s each on 16 vCPUs (Intel Xeon)."]}